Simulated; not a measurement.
{"property": "capture of carriers at a defect's level", "host": "bixbyite In₂O₃", "formula": "In2O3", "space_group": "Ia-3", "defect": "Se on a site of O", "symbol": "Se_O", "level": "(+6/+5)", "series": ["Capture at the levels of Se_O in bixbyite In₂O₃", "Capture at the (+6/+5) level of Se_O in bixbyite In₂O₃, alone and with a neighbouring defect", "Capture at the (+6/+5) level of defects on a site of O in bixbyite In₂O₃", "Capture at the (+6/+5) level of Se on an anion's site, in several hosts"], "method": "Every value is calculated by DFT, and not measured, in our plane-wave PAW DFT code. Each is under its method's name: the screened hybrid HSE06; DD-r²SCAN, which is r²SCAN with a share of 1/ε∞ = 0.232 of unscreened exact exchange; the middle-range hybrid HISS; or plain r²SCAN, whose gap is too narrow. The cell has 160 sites, on r²SCAN's lattice, with one mean-value k-point and smooth cutoffs centred on 510 eV (HSE06 and HISS) and 540 eV (DD-r²SCAN and r²SCAN). Each charge's start came from a search of many sites, shapes and spins in r²SCAN and HSE06. HSE06 relaxed those starts. To find two states that a downhill path joins, one charge's structure is then given the other charge and relaxed. Each method relaxed both states at those spins, and followed each along the line through the minima, with closed shells kept unpolarised. Lower electronic states were searched for at both minima's structures, and not at the other points. The points take a looser SCF tolerance than the default, which moved a test's energy by under 0.2 meV. Where the carrier leaves its orbital on the defect, the difference of the two curves is extended as a straight line. Levels have Kumagai and Oba's correction (Phys. Rev. B 89, 195205), and count from that method's own band edges. The ions beyond the cell are added, as a second vibration that a point charge displaces, to the relaxation energies, Huang–Rhys factors, light, barriers and cross-sections. Cross-sections follow Alkauskas, Yan and Van de Walle (Phys. Rev. B 90, 075202), on each method's anharmonic curves. All take HSE06's electron–phonon coupling with the bands within 26 meV of the edge, uncorrected for the cell's charge, and a point charge's Sommerfeld factor at HSE06's harmonic mean mass. That analysis is by our own code. There is no spin–orbit coupling, dispersion term, vibrational entropy or narrowing of the gap by vibrations.", "lab_check": {"result": "This kind missed most of the marks that were set before it was compared with measurements. Only its levels passed. The figures are HSE06's, mostly for Si, Ge and GaN, and no gate oxide or silicon nitride was checked.", "levels": "Passed in HSE06 and DD-r²SCAN, and missed in the other two. 55 of 57 were found, and missed by 0.13 eV on average (10% of the gap), and by up to 0.67. DD-r²SCAN's missed by 0.13, HISS's by 0.18 and r²SCAN's by 0.28. Differences within a host missed by 0.14 eV, which is 90% of their mean size, though those over 0.2 eV had the right sign in 93% of pairs. The only three in oxides (Ga₂O₃ and ZnO) were all about 0.4 eV too shallow (34 to 71% of their depth). HSE06's gaps of GaN and AlN are 8% too narrow, and the other hybrids' 5 to 16% too wide. Oxides' gaps may be further off.", "relaxation_energies": "Missed. 20 were too large by 0.17 eV on average (53% of the measured mean), as an offset and not a factor, and the other hybrids' were larger still. In GaN about 0.07 eV of that comes from how the measured ones are defined. Changes within a host were good to 28%, and those over 0.1 eV had the right sign in 96% of pairs. Ten phonon energies were 37% too low, largely as they leave out the ions beyond the cell.", "light": "Missed. All 16 energies were too low, by 0.45 eV on average (17%; DD-r²SCAN's missed by 12% and HISS's by 11%) and by up to 1.3 in ZnO, though changes over 0.2 eV within a host all had the right sign. Ten widths in GaN were within 11% on average, but their order was unreliable.", "cross_sections": "Missed badly. 30 of 44 got a value. The 16 that release under three times their relaxation energy were off by a median factor of 10, and by up to 10⁵. The other 14 were off by a median factor of about 6,000, and by up to 10¹⁰ or more, nearly all too low, as were all 7 at attractive centres.", "barriers": "Missed. The cross-sections' own had a value for only 11, which missed by 0.02 eV on average, or as much as their size. Of the 16 classical barriers on the curves, 8 were under 0.1 eV, and the rest were 0.12 to 2.3 eV. So a high barrier or a small cross-section here doesn't show that the real capture is slow."}, "known_error": "A random sample, of 69 levels of 25 defects, was repeated in HSE06 in a cell about twice as large, at one k-point. In gaps over 2 eV the levels moved by 0.3% of the gap on average, the relaxation energies by 1.5% of their mean and the barriers by 5% of theirs. In narrower gaps those were 1.3%, 7% and 27%, the last mostly in a few cases. Cross-sections typically moved under twofold, but at worst by over 10⁵ (in Ge). By the later, fuller set of those repeats, about one in nine distances between the minima, and one in seven Huang–Rhys factors, moved by 10% or more. Searching 26 crossings in all coordinates changed their barriers by about 20% of their mean, and lowered 5 by over 0.1 eV. In a small cell, VASP's HSE06 repeated 172 sums of the two relaxation energies to 0.3% of their mean in the wider gaps, and to 0.5% in the narrower. In one more it ended in another electronic state, and was 55% higher. A barrier that rests on an extended curve is rough. Searching 47 defects again, with three times the random moves, found a state that was over 0.1 eV lower at 5 of their 154 stable charges (3%), all in oxides.", "definitions": "Q is the mass-weighted distance along the straight line from the higher charge's minimum (x = 0) to the lower's (x = 1). A charge's relaxation energy is its energy at the other's structure above its own minimum. Its phonon energy is from the cell's curvature along Q about that minimum, and its Huang–Rhys factor counts the phonons in its relaxation. A barrier on the curves is the least classical energy at which the two states meet, with the carrier at its band's edge. Tunnelling or a crossing off the line can make a real activation energy far lower, and a repulsive centre's field adds to it. Marcus's is (released − λ)²/4λ, for the mean relaxation energy λ, where the two are within twofold. A capture is inverted if it releases more than the final charge's relaxation energy. Light's energies are vertical ones, between the level and that band's edge. They're given where they lie in the gap and both charges keep the carrier on the defect, and don't show that it glows. A width is at half height, for a Gaussian. It takes one vibration along the line for all those in the cell, and so is narrower than they would give wherever soft and stiff ones both take part. A cross-section is for direct capture by many phonons alone, into one final structure, and is the coefficient over √(3kT/m), with the density-of-states mass. It leaves out capture through excited or hydrogen-like states, other vibrations, Auger capture and light, so a real one can be far larger. The carrier is taken to be in its band, though many oxides trap holes by themselves. A host's atom between the sites, with an empty site beside it, has sometimes just swung aside by about 1 Å, with its bonds whole. A small v is a vacancy.", "notes_with_values_in_HSE06_unless_they_name_another_method": ["In this host HSE06 traps a hole with no defect, about 0.12 eV from its band's edge. So a defect binds one only by as much as its level is deeper than that.", "Some of these results are doubtful; see the notes after them."], "band_gap_eV": {"HSE06": 2.6, "DD-r²SCAN": 3.52, "HISS": 3.55, "r²SCAN": 1.67}, "level_above_valence_band_eV": {"HSE06": 1.05, "DD-r²SCAN": 1.42, "HISS": 1.61, "r²SCAN": 0.03}, "distance_between_the_minima_u½Å": {"HSE06": 7.58, "DD-r²SCAN": 7.65, "HISS": 7.78, "r²SCAN": 7.32}, "longest_move_of_an_atom_Å": {"HSE06": 1.3, "DD-r²SCAN": 1.31, "HISS": 1.33, "r²SCAN": 1.26}, "part_of_each_relaxation_energy_from_ions_beyond_the_cell_eV": 0.22, "states": [{"charge": 6, "net_spin_μB": 0, "structure_in_HSE06": "One In lies between the sites, with 6 O at 2.11 to 2.45 Å, 1 Se at 2.82 Å and 3 In at 2.83 to 2.86 Å. One O lies between the sites, with 1 Se at 1.72 Å, 2 In at 2.12 to 2.46 Å and 1 O at 2.46 Å. One Se lies between the sites, with 3 O at 1.68 to 1.72 Å and 2 In at 2.82 to 3.11 Å. A 6-fold site of In is empty, 1.82 Å from the In, 2.66 Å from the O and 1.01 Å from the Se. A 4-fold site of O is empty, 3.41 Å from the In, 1.90 Å from the O and 1.92 Å from the Se. A 4-fold site of O is empty, 5.64 Å from the In, 1.44 Å from the O and 3.10 Å from the Se. Of the host's other atoms, these have drawn apart: O–In from 2.21 to 2.92 Å.", "relaxation_energy_eV": {"HSE06": 2.47, "DD-r²SCAN": 2.61, "HISS": 2.95, "r²SCAN": 1.67}, "phonon_energy_meV": {"HSE06": 55, "DD-r²SCAN": 56, "HISS": 57, "r²SCAN": 52}, "Huang_Rhys_factor": {"HSE06": 44.0, "DD-r²SCAN": 46.0, "HISS": 51.0, "r²SCAN": 31.0}}, {"charge": 5, "net_spin_μB": 1, "structure_in_HSE06": "One In lies between the sites, with 6 O at 2.11 to 2.40 Å, 1 Se at 2.83 Å and 3 In at 2.85 to 2.87 Å. One Se lies between the sites, with 2 O at 1.69 Å and 2 In at 2.83 to 3.13 Å. A 6-fold site of In is empty, 1.78 Å from the In and 1.05 Å from the Se. A 4-fold site of O is empty, 3.41 Å from the In and 1.82 Å from the Se. The two empty sites are 2.18 Å apart. Those two atoms are 2.83 Å apart.", "relaxation_is_a_rough_one_from_an_extended_curve_in": "HSE06, DD-r²SCAN, HISS and r²SCAN", "relaxation_energy_eV": {"HSE06": 1.99, "DD-r²SCAN": 2.25, "HISS": 2.36, "r²SCAN": 1.8}, "phonon_energy_meV": {"HSE06": 30, "DD-r²SCAN": 31, "HISS": 31, "r²SCAN": 30}, "Huang_Rhys_factor": {"HSE06": 62.0, "DD-r²SCAN": 69.0, "HISS": 73.0, "r²SCAN": 56.0}}], "electron_capture": {"reaction": "Se_O(+6) + e⁻ → Se_O(+5)", "centre": "attractive", "energy_released_eV": {"HSE06": 1.56, "DD-r²SCAN": 2.1, "HISS": 1.93, "r²SCAN": 1.64}, "barrier_rests_on_an_extended_curve_in": "HSE06, DD-r²SCAN, HISS and r²SCAN", "barrier_on_the_curves_eV": {"HSE06": 0.06, "DD-r²SCAN": 0.01, "HISS": 0.05, "r²SCAN": 0.01}, "Marcus's_barrier_eV": {"HSE06": 0.05, "DD-r²SCAN": 0.01, "HISS": 0.05, "r²SCAN": 0.0}, "doubts_on_the_cross_section": "A value over 2.0e-13 cm² passes what s-wave scattering allows at 300 K, so it only shows that the capture is very fast.", "direct_multiphonon_cross_section_at_300_K_cm²": {"HSE06": 1.1e-13, "DD-r²SCAN": 6.6e-13, "HISS": 1.5e-13, "r²SCAN": 6.3e-13}, "its_range_among_the_hybrids_in_decades": 0.8, "in_HSE06": {"coupling_eV_per_u½Å": 0.015, "coupling_taken_at": "Se_O(+5)", "Sommerfeld_factor_at_300_K": 43.0, "coefficient_at_300_K_cm³_per_s": 2.7e-06, "cross_section_cm²": {"150 K": 1.3e-13, "450 K": 1e-13}, "its_activation_energy_near_300_K_eV": 0.0}}, "hole_capture": {"reaction": "Se_O(+5) + h⁺ → Se_O(+6)", "centre": "repulsive", "energy_released_eV": {"HSE06": 1.05, "DD-r²SCAN": 1.42, "HISS": 1.61, "r²SCAN": 0.03}, "Marcus's_barrier_eV": {"HSE06": 0.16, "DD-r²SCAN": 0.1, "HISS": 0.1, "r²SCAN": 0.42}, "doubts_on_the_cross_section": "A point charge overstates the repulsion of so heavy or weakly screened a carrier.", "direct_multiphonon_cross_section_at_300_K_cm²": {"HSE06": "under 1e-24", "DD-r²SCAN": "under 1e-24", "HISS": "under 1e-24", "r²SCAN": "under 1e-24"}, "in_HSE06": {"coupling_eV_per_u½Å": 0.011, "coupling_taken_at": "Se_O(+5)", "Sommerfeld_factor_at_300_K": 3.7e-20}}, "agreement_between_methods": {"the_level_lies": {"in the gap's lower half": "HSE06, DD-r²SCAN, HISS and r²SCAN"}, "the_lower_barrier_on_the_curves_is": {"the electron's": "HSE06, DD-r²SCAN, HISS and r²SCAN"}, "the_electron's_capture_is": {"not inverted": "HSE06, DD-r²SCAN, HISS and r²SCAN"}, "the_hole's_capture_is": {"not inverted": "HSE06, DD-r²SCAN, HISS and r²SCAN"}, "range_of_λ_among_the_hybrids_as_percent_of_its_mean": 18}, "atoms_in_HSE06": {"orbital_that_takes_the_carrier": "By Löwdin's projections at x = 0.5 and one k-point, which can make like atoms differ, it has 44% on Se1 (mostly p), 19% on O1 (mostly p), 9% on O2 (mostly p) and 6% on O3 (mostly p), and 1% on the half of the atoms that is furthest from the defect.", "bonds_and_near_distances_that_change_most_Å_from_+6_to_+5": ["O1–Se1 1.721 → 2.992", "O1–In6 3.624 → 2.404", "O1–In3 3.354 → 2.221", "In7–O3 2.321 → 2.562", "In4–O1 2.461 → 2.239", "In2–Se1 3.328 → 3.126"], "columns": "atom | place at x = 0, in Å from the defect's middle | move to x = 1, in Å | moments at x = 0 and 1, in μB | Bader charges likewise", "nearest_atoms": ["In1 | -2.19 -1.59 1.14 | -0.01 0.01 -0.07 | 0.00 0.03 | 1.89 1.88", "Se1 | -0.45 -0.12 -0.54 | -0.09 0.23 0.05 | 0.00 0.47 | 2.12 1.49", "O1 | 1.07 0.67 -0.70 | 1.29 0.11 -0.13 | 0.00 0.04 | -1.20 -1.30", "O2 | -1.62 0.72 -1.39 | -0.23 0.01 0.04 | 0.00 0.12 | -1.19 -1.16", "O3 | 0.05 -1.43 -1.51 | 0.01 0.22 0.15 | 0.00 0.12 | -1.20 -1.15", "O4 | -2.60 -1.94 -0.90 | -0.04 -0.05 -0.06 | 0.00 0.01 | -1.28 -1.28", "In2 | 1.32 2.65 -0.02 | 0.14 -0.17 -0.04 | 0.00 0.01 | 1.93 1.91", "O5 | -2.59 0.47 1.46 | 0.02 0.00 -0.01 | 0.00 0.05 | -1.28 -1.28", "O6 | -0.11 -1.99 1.48 | -0.03 0.06 -0.01 | 0.00 0.05 | -1.29 -1.28", "O7 | -2.46 -1.52 3.41 | -0.01 0.01 0.02 | 0.00 0.00 | -1.31 -1.32", "O8 | -2.14 -3.93 1.35 | 0.01 0.01 -0.01 | 0.00 0.00 | -1.31 -1.32", "In3 | 4.04 -0.67 0.09 | -0.13 0.13 -0.03 | 0.00 0.00 | 1.94 1.99", "In4 | 1.72 -0.61 -2.71 | 0.09 0.10 0.12 | 0.00 0.01 | 1.98 1.98", "In5 | -1.32 2.02 2.32 | 0.02 0.01 0.01 | 0.00 0.00 | 1.94 1.94", "In6 | 4.04 2.06 -2.26 | -0.10 -0.06 0.09 | 0.00 0.00 | 1.95 1.98", "In7 | -1.27 -3.20 -2.21 | -0.02 -0.01 -0.01 | 0.00 0.00 | 2.00 1.98"]}, "curves_in_HSE06": {"columns": "x | Q in u½Å | the cell's energy in eV above its own minimum, of Se_O(+6) | of Se_O(+5). Brackets mark a point that the curve leaves out, as one charge's electrons are changing their state there or before it, and a dash one that wasn't obtained.", "points": ["-0.28 | -2.15 | 2.654 | (3.285)", "-0.22 | -1.69 | 1.446 | (2.079)", "-0.16 | -1.21 | 0.636 | (1.269)", "-0.10 | -0.80 | 0.245 | (0.878)", "0.00 | 0.00 | 0.000 | (0.632)", "0.10 | 0.76 | 0.142 | (0.762)", "0.20 | 1.52 | 0.460 | (0.994)", "0.30 | 2.27 | 0.842 | 0.943", "0.40 | 3.03 | 1.219 | 0.769", "0.50 | 3.79 | 1.548 | 0.610", "0.60 | 4.55 | 1.805 | 0.461", "0.70 | 5.31 | 1.984 | 0.311", "0.80 | 6.06 | 2.095 | 0.167", "0.90 | 6.82 | 2.167 | 0.050", "1.00 | 7.58 | 2.249 | 0.000", "1.18 | 8.91 | 2.612 | 0.235", "1.27 | 9.63 | (3.047) | 0.637", "1.38 | 10.46 | (3.861) | 1.435", "1.49 | 11.27 | (5.051) | 2.631"]}, "host_crystal": {"primitive_cell_Å": ["5.0785 5.0785 5.0785", "5.0785 -5.0785 -5.0785", "-5.0785 5.0785 -5.0785"], "supercell_matrix": [[-1, 1, 0], [-1, -1, -2], [-1, -2, -1]], "nearest_image_Å": 14.4, "means_over_directions_in_r²SCAN": {"optical_permittivity": 4.31, "static_permittivity": 10.5, "mean_longitudinal_optical_phonon_meV": 70}, "masses_of_one_band_and_valley_in_HSE06": {"electron": {"density_of_states": 0.22, "harmonic_mean": 0.22}, "hole": {"density_of_states": 5.0, "harmonic_mean": 4.4}}}, "notes_on_the_results": {"notes_with_values_in_HSE06_unless_they_name_another_method": ["In Se_O(+6), Se has left its site.", "At the other charge's structure Se_O(+6) has a lower electronic state than the one whose values are given: by 0.08 eV in r²SCAN (net spin 0 μB).", "In Se_O(+5), Se has left its site.", "Se_O(+5) is never the lowest charge (a negative U), by at least 0.46 eV: +6 and +4 are equal at 0.59 eV from the valence band's edge.", "When the lowest Se_O(+6) was given an electron, a carrier stayed spread over the cell as it relaxed.", "In HSE06, DD-r²SCAN, HISS and r²SCAN the charge correction of Se_O(+6) is large or fits poorly, so the level is less sure.", "In HSE06, DD-r²SCAN, HISS and r²SCAN the charge correction of Se_O(+5) is large or fits poorly, so the level is less sure.", "In HSE06, DD-r²SCAN, HISS and r²SCAN an atom moves by over 0.6 Å, so one straight vibration describes the change only roughly.", "In r²SCAN the relaxation energy of Se_O(+6) is from a calculated point that the curves leave out, where the carrier has partly spread. The extended curve passes above it, at 1.93 eV, since the spreading lowers that point and the extension can overshoot."]}, "run_times": ["HSE06 relaxation and search for lower electronic states in our DFT code, 4 runs (160 atoms): 27 to 32 s each on one H100.", "HSE06 in our DFT code: both charges' relaxations, the points of both curves, and the searches for lower electronic states (160 atoms): 307 s on one H100.", "HSE06 relaxation of the perfect supercell, and band edges in the primitive cell, in our DFT code (160 atoms): 18 s on one H200.", "HSE06 electron–phonon couplings with the band edges in our DFT code (160 atoms): 162 s on one H100.", "DD-r²SCAN in our DFT code: both charges' relaxations, the points of both curves, and the searches for lower electronic states (160 atoms): 372 s on one H100.", "DD-r²SCAN relaxation of the perfect supercell, and band edges in the primitive cell, in our DFT code (160 atoms): 17 s on one H100.", "HISS in our DFT code: both charges' relaxations, the points of both curves, and the searches for lower electronic states (160 atoms): 380 s on one H100.", "HISS relaxation of the perfect supercell, and band edges in the primitive cell, in our DFT code (160 atoms): 38 s on one H200.", "r²SCAN in our DFT code: both charges' relaxations, the points of both curves, and the searches for lower electronic states (160 atoms): 1,565 s on 32 vCPUs (AMD EPYC 9755).", "r²SCAN relaxation of the perfect supercell, and band edges in the primitive cell, in our DFT code (160 atoms): 28 s on 32 vCPUs (AMD EPYC)."]}